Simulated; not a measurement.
{"formula": "Na3Co(AsO4)(BO3)", "space_group": "P2_1/m", "property": "Bader charges", "method": {"name": "r²SCAN+U (U = 2.3 eV on Co), with Bader's analysis of the density", "program": "our DFT code", "known_error": "In our tests on over 100 crystals, our DFT code's and VASP's mean charges of an element differed by 0.01 e in the median, and by about 0.3 e at most, in perchlorates, where our DFT code's match a calculation with all the electrons."}, "notes": ["Sites are numbered by element in the order of the structure's list, and are given only where an element's atoms differ by 0.05 e or more.", "A Bader charge is not an oxidation state: in a salt it's usually smaller, and in an alloy it also counts how the atoms share the space.", "Our own script averages the atoms' charges, and gives any maximum of the density on a bond between two like atoms of a non-metal or metalloid to those atoms.", "The remaining notes are on the crystal's structure and ground state.", "In a compound of low-spin Fe, Co or Ni without moments, the gap in r²SCAN+U can be too wide as well as too narrow."], "structure": {"cell": {"a": 5.215, "b": 6.427, "c": 8.952, "beta": 92.42}, "sites": [["Na", "2e", 0.232, 0.25, 0.074], ["Na", "4f", 0.2466, -0.004, 0.7493], ["Co", "2e", 0.7834, 0.25, 0.673], ["B", "2e", 0.721, 0.25, 0.9297], ["As", "2e", 0.2835, 0.25, 0.4271], ["O", "2e", 0.1196, 0.25, 0.5831], ["O", "2e", 0.5288, 0.25, 0.8172], ["O", "2e", 0.6037, 0.25, 0.4721], ["O", "2e", 0.6863, 0.25, 0.0763], ["O", "2e", 0.9582, 0.25, 0.8632], ["O", "4f", 0.2085, 0.0501, 0.309]], "relaxed_in": "r²SCAN+U (U = 2.3 eV on Co)", "starting_structure": "a calculated one from the Alexandria database"}, "values": {"mean_charges_e": {"Na": 0.89, "Co": 1.55, "B": 2.39, "As": 2.81, "O": -1.35}, "charges_of_unlike_sites_e": {"O1": -1.25, "O2": -1.41, "O3": -1.24, "O4": -1.64, "O5": -1.42, "O6": -1.23}, "mean_basin_volumes_Å3": {"Na": 8.4, "Co": 7.7, "B": 1.7, "As": 7.8, "O": 15.3}}, "ground_state": {"method": "r²SCAN+U", "program": "our DFT code", "energy_above_hull_meV_per_atom": 50, "magnetic_order": "none"}, "run_times": {"this_property": ["Our DFT code, r²SCAN+U single point with Bader charges (26 atoms, 120 k-points): 24 s on 16 vCPUs (Intel Xeon)."]}}